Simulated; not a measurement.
{"formula": "SnOF2", "space_group": "Pca2_1", "property": "band gap", "method": {"name": "HSE06, without phonons or spin–orbit coupling, but for the values that name the coupling", "program": "dft", "known_error": "In our tests on crystals other than halides to which it gave 4 to 6 eV, HSE06 missed 14 measured band gaps by 0.4 eV on average, nearly always too narrow, and 28 edges of absorption by as much, either way."}, "notes": ["The change that spin–orbit coupling makes to the gap is from HSE06 made self-consistent with it.", "Coordinates of k are in the reciprocal axes of the conventional cell."], "values": {"band_gap_eV": 4.15, "gap_type": "direct", "valence_top_at": "Γ", "conduction_bottom_at": "Γ", "least_direct_gap_eV": 4.15, "band_gap_with_spin_orbit_eV": 4.15, "least_direct_gap_with_spin_orbit_eV": 4.15}, "structure": {"cell": {"a": 5.159, "b": 7.509, "c": 5.164}, "sites": [["Sn", "4a", 0.0125, 0.1674, 0], ["O", "4a", 0.1461, 0.0628, 0.3478], ["F", "4a", 0.1701, 0.3881, 0.0748], ["F", "4a", 0.1811, 0.7407, 0.1782]], "relaxed_in": "r²SCAN+rVV10", "starting_structure": "a calculated one from the Open Quantum Materials Database"}, "ground_state": {"method": "r²SCAN+rVV10", "program": "dft", "energy_above_hull_meV_per_atom": 90, "band_gap_eV": 2.99, "band_gap_with_spin_orbit_eV": 3.0, "magnetic_order": "none"}, "notes_on_the_results": {"notes": ["The valence bands are as high at the zone-boundary point k = (0, 0.5, 0), to within 0.01 eV."]}, "run_times": {"this_property": ["HSE06 single point with band energies (16 atoms, 75 k-points, bands at 7 k-points): 25 s on 16 vCPUs (AMD EPYC).", "HSE06 single point (16 atoms, 24 k-points): 13 s on 16 vCPUs (AMD EPYC).", "HSE06+SOC single point (16 atoms, 24 k-points): 1.7 min on 16 vCPUs (AMD EPYC).", "Together these used 37 vCPU-minutes."]}}